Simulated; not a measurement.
{"formula": "Li2ScNpO6", "space_group": "R3", "property": "Bader charges", "method": {"name": "r²SCAN, with Bader's analysis of the density", "program": "our DFT code", "known_error": "In our tests on over 100 crystals, our DFT code's and VASP's mean charges of an element differed by 0.01 e in the median, and by about 0.3 e at most, in perchlorates, where our DFT code's match a calculation with all the electrons."}, "notes": ["A Bader charge is not an oxidation state: in a salt it's usually smaller, and in an alloy it also counts how the atoms share the space.", "Our own script averages the atoms' charges, and gives any maximum of the density on a bond between two like atoms of a non-metal or metalloid to those atoms.", "The values leave out spin–orbit coupling.", "The remaining notes are on the crystal's structure and ground state.", "Where empty 5f levels set the gap, that in r²SCAN can be far narrower than a hybrid functional's, and we haven't tested it against measurement.", "With spin–orbit coupling a gap in r²SCAN is usually too narrow, so it needn't be nearer the real one than the gap without."], "structure": {"cell": {"a": 5.252, "c": 14.225}, "sites": [["Li", "3a", 0, 0, 0], ["Li", "3a", 0, 0, 0.4888], ["Sc", "3a", 0, 0, 0.2108], ["Np", "3a", 0, 0, 0.7072], ["O", "9b", 0.0334, 0.3383, 0.7832], ["O", "9b", 0.0374, 0.6829, 0.288]], "relaxed_in": "r²SCAN", "starting_structure": "a calculated one from the Alexandria database"}, "values": {"mean_charges_e": {"Li": 0.91, "Sc": 2.14, "Np": 2.95, "O": -1.15}, "mean_basin_volumes_Å3": {"Li": 3.1, "Sc": 8.4, "Np": 13.0, "O": 14.2}}, "ground_state": {"method": "r²SCAN", "program": "our DFT code", "energy_above_hull_meV_per_atom": 67, "magnetic_order": "none"}, "run_times": {"this_property": ["Our DFT code, r²SCAN single point with Bader charges (10 atoms, 7×7×7 k-mesh): 34 s on 4 vCPUs (Intel Xeon)."]}}